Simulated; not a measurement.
{"formula": "CsRu(NH3)6(ClO4)2Cl2", "space_group": "R-3", "property": "relaxed structure and formation energy", "method": {"name": "r²SCAN+rVV10", "program": "dft", "known_error": "On layered crystals in our tests, it missed measured formation enthalpies by 0.08 eV per atom and volumes by 1.9% on average. Its competing phases and elements may have used any of our builds. Put on one zero, their energies agreed within 0.13 meV per atom in nine of ten, but about one magnetic run in fifty ended in another state."}, "notes": ["The hull is built from a list of measured and predicted phases of these elements, in the same method. Most of those were relaxed by a learned potential and then loosely by DFT, which in a few left the potential's cell as it was.", "In our tests the cohesive energies of 22 transition metals missed by 0.4 eV per atom on average, and a compound carries its elements' errors in proportion.", "The formation energy leaves out zero-point energy, which matters with so much hydrogen, and in our tests those of compounds rich in N–H bonds lay 0.06 to 0.19 eV per atom below their measured enthalpies.", "A label such as O1 counts that element's sites, in the structure's order.", "Our list of phases has no other structure of this formula, so none was compared.", "Without a U, the gap in r²SCAN+rVV10 of a compound with moments on an open d shell can be several times too narrow.", "The calculation leaves out spin–orbit coupling, which is strong on Ru, and can change or remove the moments, and with them the order and any gap.", "r²SCAN+rVV10 can choose the wrong magnetic order, or give one to a crystal that really has none."], "caution": "Some of these results are doubtful; see the notes after them.", "structure": {"cell": {"a": 7.268, "c": 27.023}, "sites": [["Cs", "3a", 0, 0, 0], ["Ru", "3b", 0, 0, 0.5], ["O", "6c", 0, 0, 0.3655], ["O", "18f", 0.0687, 0.2125, 0.7062], ["N", "18f", 0.0614, 0.5757, 0.1227], ["H", "18f", 0.0332, 0.3307, 0.5507], ["H", "18f", 0.0725, 0.5371, 0.8598], ["H", "18f", 0.0666, 0.5149, 0.0891], ["Cl", "6c", 0, 0, 0.1295], ["Cl", "6c", 0, 0, 0.3118]], "relaxed_in": "r²SCAN+rVV10", "before_relaxation": {"source": "a measured one from the Crystallography Open Database", "space_group": "R-3", "cell": {"a": 7.29, "c": 27.282}, "sites": [["Cs", "3a", 0, 0, 0], ["Ru", "3b", 0, 0, 0.5], ["O", "6c", 0, 0, 0.3648], ["O", "18f", 0.0712, 0.2114, 0.7059], ["N", "18f", 0.0655, 0.5776, 0.1224], ["H", "18f", 0.018, 0.307, 0.5505], ["H", "18f", 0.0387, 0.5073, 0.8645], ["H", "18f", 0.0753, 0.5417, 0.0934], ["Cl", "6c", 0, 0, 0.1297], ["Cl", "6c", 0, 0, 0.3119]]}}, "values": {"formation_energy_eV_per_atom": -0.545, "energy_above_hull_meV_per_atom": 403, "cohesive_energy_eV_per_atom": 3.34, "band_gap_eV": 0.95, "gap_is_direct": true, "least_direct_gap_eV": 0.95, "density_g_per_cm3": 2.44, "volume_Å3_per_atom": 10.84, "magnetic_order": "ferromagnetic", "kind_of_order_is_decided_in_this_method": false, "net_moment_μB_per_formula_unit": 1.0, "dimensions_of_bonding": 2, "is_polar": false, "nearest_neighbours_Å": {"N–H": 1.02, "O–Cl": 1.45, "Ru–N": 2.11, "H–Cl": 2.35, "Cs–O": 3.06}, "neighbours": {"Cs": "6 O at 3.06 Å and 2 Cl at 3.50 Å [CsO₆Cl₂ cube; 6 more Cl at 4.24 Å]", "Ru": "6 N at 2.11 Å [RuN₆ octahedron]", "O1": "1 Cl at 1.45 Å", "O2": "1 Cl at 1.45 Å and 1 Cs at 3.06 Å", "N": "3 H at 1.02 Å and 1 Ru at 2.11 Å", "H1 and H2": "1 N at 1.02 Å, facing 1 Cl at 2.35 to 2.38 Å (N–H···Cl 155 to 160°)", "H3": "1 N at 1.02 Å, facing 1 O at 2.28 Å (N–H···O 133°)", "Cl1": "6 H (3 at 2.35 and 3 at 2.38 Å) (bonded to other atoms) and 1 Cs at 3.50 Å", "Cl2": "4 O at 1.45 Å"}, "lowest_mixture_of_other_formulas": [{"formula": "H2O", "space_group": "R-3", "share_of_atoms": 0.553, "formation_energy_eV_per_atom": -1.067, "structure_is_from": "the Materials Project"}, {"formula": "NH4Cl", "space_group": "P-43m", "share_of_atoms": 0.158, "formation_energy_eV_per_atom": -0.706, "structure_is_from": "the Materials Project"}, {"formula": "N2", "space_group": "P4_2/mnm", "share_of_atoms": 0.132, "formation_energy_eV_per_atom": -0.047, "structure_is_from": "the Materials Project"}, {"formula": "Cs2RuCl6", "space_group": "Fm-3m", "share_of_atoms": 0.118, "formation_energy_eV_per_atom": -1.617, "structure_is_by_analogy": true}, {"formula": "RuO2", "space_group": "P4_2/mnm", "share_of_atoms": 0.04, "formation_energy_eV_per_atom": -1.236, "structure_is_from": "the Materials Project"}], "energy_above_that_mixture_meV_per_atom": 403}, "measured": ["Measured at 92 K: a = 7.290 Å and c = 27.282 Å (Figgis et al., Acta Crystallographica B, 1998; COD 2003160). The relaxed volume is 1.6% smaller. In the measured cell, the relaxed fractional coordinates put every atom but H within 0.03 Å of its measured place, and every H within 0.27 Å. A measured place of H is often rough, above all where it was found with X-rays, which hardly see H and put it too near the atom that it is bonded to."], "notes_on_the_results": {"notes": ["DFT reaches this structure both by itself and after a learned potential has taken the relaxation's first steps. No distortion of lower symmetry was looked for, except any that an order of spins or orbitals brings, so the crystal may be unstable against one.", "The strongest bonds, judged by their lengths, form layers and separate RuN₆H₁₈ groups, and the shortest contact between those is O–H at 2.28 Å. Between atoms other than H it is O–N at 3.00 Å.", "The formation energy is relative to bcc Cs, hcp Ru, O₂ molecules, N₂ molecules, H₂ molecules and Cl₂ molecules.", "The relaxed crystal is itself among the listed phases, one from the Materials Project, and the Materials Project or the COD lists a sample in its space group.", "The magnetic order is undecided, since the lowest states are too close to rank with confidence. The spins lie 7.3 Å or more apart and hardly couple, so they would be paramagnetic at all but the lowest temperatures.", "The band gap is direct, at the zone-boundary point k = (0, 0.5, 1). Both edges of the gap belong to the minority spin. Here k is in the reciprocal axes of the conventional cell."]}, "run_times": {"relaxation_and_ground_state": ["The learned potential PET-MAD, first guess at the structure, which DFT may not use (38 atoms): 20 s on 4 vCPUs (AMD EPYC).", "r²SCAN+rVV10 single point, 8 runs: from 8 s (38 atoms, 4×4×4 k-mesh, light settings) to 27 s (76 atoms, 32 k-points, spin-polarised, light settings) on 16 vCPUs (AMD EPYC), summing to 2.0 min.", "r²SCAN+rVV10 relaxation, 3 runs (spin-polarised): from 17 s (38 atoms, 100 k-points, 2 steps) to 30 s (38 atoms, 4×4×4 k-mesh, 11 steps) on 16 vCPUs (AMD EPYC), summing to 68 s.", "r²SCAN+rVV10 single point, 2 runs (38 atoms, spin-polarised): 41 s (25 k-points) and 42 s (100 k-points) on 16 vCPUs (AMD EPYC).", "r²SCAN+rVV10 relaxation (38 atoms, 49 k-points, spin-polarised, 11 steps): 3.7 min on 16 vCPUs (AMD EPYC).", "r²SCAN+rVV10 single point with band energies, 2 runs (38 atoms, 100 k-points, spin-polarised): 14 s (bands at 7 k-points) and 38 s (bands at 71 k-points) on 16 vCPUs (AMD EPYC).", "Together these used 2.4 vCPU-hours."]}}